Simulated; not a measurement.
{"formula": "Sc7Zr2", "space_group": "P-31m", "property": "magnetic ground state among collinear orders", "method": {"name": "r²SCAN", "program": "dft", "known_error": "On metals with no moment on V to Ni or in an f shell in our tests, it told rightly whether a magnet has a net moment or is an antiferromagnet in 4 of 7, gave moments to 7 of 18 that have no magnetic order, and made weak magnets' moments several times too large. Its competing phases and elements may have used any of our builds. Put on one zero, their energies agreed within 0.13 meV per atom in nine of ten, but about one magnetic run in fifty ended in another state."}, "notes": ["The moments are spins alone, and a site's is that within a sphere whose radius is about 0.4 of its atom's shortest bond.", "A label such as Sc2 counts that element's sites, in the structure's order."], "caution": "Some of these results are doubtful; see the notes after them.", "structure": {"cell": {"a": 5.62, "c": 8.045}, "sites": [["Sc", "1a", 0, 0, 0], ["Sc", "6k", 0.334, 0, 0.3251], ["Zr", "2c", "1/3", "2/3", 0]], "relaxed_in": "r²SCAN", "starting_structure": "a calculated one from the Alexandria database"}, "values": {"magnetic_order": "antiferromagnetic", "kind_of_order_is_decided_in_this_method": false, "net_moment_μB_per_formula_unit": 0.0, "site_moments_μB": {"Sc2": [0.09, -0.09]}, "list_of_orders": [{"order": "spins opposed in all of the Sc2–Zr pairs at 3.23 Å and none of the Sc2–Sc2 pairs at 3.28 Å (0.3 μB on only half of the Zr)", "energy_meV_per_magnetic_atom": -0.6}, {"order": "spins opposed in all of the Sc2–Zr pairs at 3.23 Å and none of the Sc2–Sc2 pairs at 3.28 Å (0.2 μB on Zr)", "energy_meV_per_magnetic_atom": -0.5}, {"order": "spins opposed in all of the Sc2–Zr pairs at 3.23 Å, all of the Sc1–Sc2 pairs at 3.25 Å, none of the Sc2–Sc2 pairs at 3.28 Å and none at 3.32 Å (0.4 μB on only half of the Zr)", "energy_meV_per_magnetic_atom": -0.2}, {"order": "spins opposed in all of the Sc2–Zr pairs at 3.23 Å, all of the Sc1–Sc2 pairs at 3.25 Å, none of the Sc2–Sc2 pairs at 3.28 Å and none at 3.32 Å (0.2 μB on Zr)", "energy_meV_per_magnetic_atom": 0}, {"order": "the ground state's order (spins opposed in none of the Sc2–Sc2 pairs at 3.28 Å and all at 3.32 Å)", "energy_meV_per_magnetic_atom": 1.7}]}, "ground_state": {"method": "r²SCAN", "program": "dft", "energy_above_hull_meV_per_atom": 70}, "notes_on_the_results": {"notes": ["By their coarse meshes of k-points, the list's energies can be several meV off.", "Another structure of this formula, one built by analogy with a form of Zr₂Ni₇, in space group Cmcm, lies 54 meV per atom below the crystal.", "The magnetic order is undecided, since the lowest states are too close to rank with confidence. One of them has a net moment of 0.9 μB per formula unit, and the values are for another. Spins are parallel out to 3.24 Å, and opposed in all of the Sc2–Sc2 pairs at 3.38 Å and in all at 4.69 Å. The spins form alternating (001) layers, 2.8 to 5.2 Å apart. DFT often gives a metal weak moments that the real one lacks, so this one's may not be real.", "This is the lowest state found from 43 collinear starts. The list's distances and energies, per magnetic atom, are from rougher runs with fewer k-points, on the structure relaxed from parallel spins. With the two compared states relaxed and with the full k-points, this state lies 8.5 meV per magnetic atom below the state that parallel spins led to. The order that is lowest in the list has no final run to set against this one, so the pattern of the opposed spins is in doubt. Some spins of a parallel start turned over by themselves, so there is no relaxed parallel state to compare with. One of the rougher runs did end with its spins parallel (0.3 μB on Sc and 0.1 μB on Zr), at +3.2 on the list's scale. The list leaves out further states, from +3.2 up. The atoms that count as magnetic here are 6/7 of the Sc."]}}